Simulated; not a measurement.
{"material": "amorphous La₀.₉Zr₀.₁O₁.₁₃N₀.₂₈ on GaN", "family": "amorphous insulators on GaN and silicon carbide", "design": {"channel": "GaN", "host": "La", "guest": "Zr", "share": 0.1, "nitrogen": 0.2}, "what": "one periodic stack of amorphous La₀.₉Zr₀.₁O₁.₁₃N₀.₂₈ and GaN(0001), with two interfaces", "formula": "Ga120La37Zr4H18N133O53", "method": "Quenched from the melt with the learned potential PET-MAD, and partly relaxed in r²SCAN with the channel's inner planes held. The barriers use this stack's line-up, HSE06 edges for the channel, and dielectric-dependent PBE0 edges for the vibrating glass. The channel is two mirrored halves, whose backs are capped with hydrogen and face each other across a gap.", "check_against_measurements": {"summary": "Barriers for holes were compared with 18 photoemission values from three groups, mostly of simple oxides on GaN. A change of insulator within one group's values was 0.63 eV off, against 1.03 eV for predicting no change, but among the metal oxides alone it was hardly better than predicting no change. Barriers for electrons failed the same check (1.6 eV off, no better than no change), and oxynitrides, the interface's own dipole and the other properties are unchecked.", "properties": {"barrier for holes": {"bar": "missed, with an error in a change of 0.63 eV, where 0.5 was allowed and predicting no change gives 1.03", "least_change_taken_as_resolved": "0.65 eV"}}, "failed": {"barrier for electrons": "an error in a change of 1.63 eV, against a bar of 0.50 and 1.60 for predicting no change"}}, "known_limit": "Against 12 measured cases on GaN and SiC, ten of this method's conduction edges were within about 0.8 eV, as often high as low. MgO's was about 3 eV too low, and that of an oxide of Al and Ti 1.5 eV too high. So a change in the barrier for electrons between insulators was no better than predicting none.", "caveats": ["By our own rule, a cell is partly crystallised if its cations' strongest Bragg peak is over half a perfect crystal's. Glassy ones have 0.15 to 0.4 of it, and some lie between.", "The hybrid's gaps of these glasses can miss those of real films by about 2 eV either way. Silica's is 9.9 eV against a measured 8.9 (Afanas'ev and Stesmans, 2000), and MgO's barriers on GaN are 2.3 eV for holes and 0.1 for electrons, against a measured 1.2 and 2.8 (Supardan and colleagues, 2019)."], "against_photoemission": "This very pair wasn't compared. In the check's La₂O₃ on GaN, the barrier for holes is 0.97 eV below one group's measured value. Nitrogen moves the valence edge, and this design may miss by another amount.", "quench_ps": 13.8, "partly_crystallised": false, "strongest_bragg_peak_of_the_cations": 0.355, "barriers_ev": {"electrons": 1.264, "holes": -0.776}, "r2scan_gap_at_one_k_point_ev": 1.199, "largest_force_left_ev_angstrom": 0.053, "structure_from_learned_potential": {"lattice_angstrom": [[9.567, 5.524, 0.0], [-9.567, 5.524, 0.0], [0.0, 0.0, 49.104]], "sites_fractional": [["Ga", 0.9999, 0.5009, 0.5763], ["Ga", 0.1704, 0.8384, 0.5731], ["Ga", 0.9974, 0.9962, 0.5705], ["Ga", 0.1721, 0.3312, 0.5732], ["Ga", 0.3296, 0.667, 0.5709], ["Ga", 0.3348, 0.1688, 0.561], ["Ga", 0.4999, 0.5043, 0.5626], ["Ga", 0.6664, 0.83, 0.5764], ["Ga", 0.5074, 0.0028, 0.5631], ["Ga", 0.667, 0.3382, 0.5736], ["Ga", 0.8382, 0.6658, 0.5713], ["Ga", 0.8403, 0.1665, 0.573], ["N", 0.1639, 0.6692, 0.5591], ["N", 0.3383, 0.0022, 0.5574], ["N", 0.1662, 0.1654, 0.557], ["N", 0.3314, 0.5007, 0.5574], ["N", 0.5018, 0.8325, 0.5585], ["N", 0.5019, 0.3366, 0.5569], ["N", 0.6702, 0.6685, 0.5581], ["N", 0.829, 0.9952, 0.5588], ["N", 0.6725, 0.1729, 0.5589], ["N", 0.8341, 0.497, 0.5589], ["N", 0.0036, 0.8334, 0.558], ["N", 0.0068, 0.3359, 0.5601], ["Ga", 0.1643, 0.6659, 0.5194], ["Ga", 0.3316, 0.9967, 0.5164], ["Ga", 0.1629, 0.1667, 0.5171], ["Ga", 0.3301, 0.4995, 0.5174], ["Ga", 0.5009, 0.8304, 0.518], ["Ga", 0.5034, 0.3349, 0.5162], ["Ga", 0.6706, 0.6705, 0.5179], ["Ga", 0.8319, 0.9993, 0.5192], ["Ga", 0.6708, 0.1704, 0.5181], ["Ga", 0.8351, 0.5002, 0.5193], ["Ga", 0.0006, 0.8332, 0.5186], ["Ga", 0.0008, 0.3348, 0.5199], ["N", 0.0, 0.5, 0.5055], ["N", 0.1667, 0.8333, 0.5055], ["N", 0.0, 0.0, 0.5055], ["N", 0.1667, 0.3333, 0.5055], ["N", 0.3333, 0.6667, 0.5055], ["N", 0.3333, 0.1667, 0.5055], ["N", 0.5, 0.5, 0.5055], ["N", 0.6667, 0.8333, 0.5055], ["N", 0.5, 0.0, 0.5055], ["N", 0.6667, 0.3333, 0.5055], ["N", 0.8333, 0.6667, 0.5055], ["N", 0.8333, 0.1667, 0.5055], ["Ga", 0.0, 0.5, 0.4656], ["Ga", 0.1667, 0.8333, 0.4656], ["Ga", 0.0, 0.0, 0.4656], ["Ga", 0.1667, 0.3333, 0.4656], ["Ga", 0.3333, 0.6667, 0.4656], ["Ga", 0.3333, 0.1667, 0.4656], ["Ga", 0.5, 0.5, 0.4656], ["Ga", 0.6667, 0.8333, 0.4656], ["Ga", 0.5, 0.0, 0.4656], ["Ga", 0.6667, 0.3333, 0.4656], ["Ga", 0.8333, 0.6667, 0.4656], ["Ga", 0.8333, 0.1667, 0.4656], ["N", 0.1667, 0.6667, 0.4526], ["N", 0.3333, 1.0, 0.4526], ["N", 0.1667, 0.1667, 0.4526], ["N", 0.3333, 0.5, 0.4526], ["N", 0.5, 0.8333, 0.4526], ["N", 0.5, 0.3333, 0.4526], ["N", 0.6667, 0.6667, 0.4526], ["N", 0.8333, 1.0, 0.4526], ["N", 0.6667, 0.1667, 0.4526], ["N", 0.8333, 0.5, 0.4526], ["N", 0.0, 0.8333, 0.4526], ["N", 1.0, 0.3333, 0.4526], ["Ga", 0.1667, 0.6667, 0.4127], ["Ga", 0.3333, 1.0, 0.4127], ["Ga", 0.1667, 0.1667, 0.4127], ["Ga", 0.3333, 0.5, 0.4127], ["Ga", 0.5, 0.8333, 0.4127], ["Ga", 0.5, 0.3333, 0.4127], ["Ga", 0.6667, 0.6667, 0.4127], ["Ga", 0.8333, 1.0, 0.4127], ["Ga", 0.6667, 0.1667, 0.4127], ["Ga", 0.8333, 0.5, 0.4127], ["Ga", 0.0, 0.8333, 0.4127], ["Ga", 1.0, 0.3333, 0.4127], ["N", 0.0, 0.5, 0.3997], ["N", 0.1667, 0.8333, 0.3997], ["N", 0.0, 0.0, 0.3997], ["N", 0.1667, 0.3333, 0.3997], ["N", 0.3333, 0.6667, 0.3997], ["N", 0.3333, 0.1667, 0.3997], ["N", 0.5, 0.5, 0.3997], ["N", 0.6667, 0.8333, 0.3997], ["N", 0.5, 0.0, 0.3997], ["N", 0.6667, 0.3333, 0.3997], ["N", 0.8333, 0.6667, 0.3997], ["N", 0.8333, 0.1667, 0.3997], ["Ga", 0.0, 0.5, 0.3598], ["Ga", 0.1667, 0.8333, 0.3598], ["Ga", 0.0, 0.0, 0.3598], ["Ga", 0.1667, 0.3333, 0.3598], ["Ga", 0.3333, 0.6667, 0.3598], ["Ga", 0.3333, 0.1667, 0.3598], ["Ga", 0.5, 0.5, 0.3598], ["Ga", 0.6667, 0.8333, 0.3598], ["Ga", 0.5, 0.0, 0.3598], ["Ga", 0.6667, 0.3333, 0.3598], ["Ga", 0.8333, 0.6667, 0.3598], ["Ga", 0.8333, 0.1667, 0.3598], ["N", 0.1667, 0.6667, 0.3468], ["N", 0.3333, 1.0, 0.3468], ["N", 0.1667, 0.1667, 0.3468], ["N", 0.3333, 0.5, 0.3468], ["N", 0.5, 0.8333, 0.3468], ["N", 0.5, 0.3333, 0.3468], ["N", 0.6667, 0.6667, 0.3468], ["N", 0.8333, 1.0, 0.3468], ["N", 0.6667, 0.1667, 0.3468], ["N", 0.8333, 0.5, 0.3468], ["N", 0.0, 0.8333, 0.3468], ["N", 1.0, 0.3333, 0.3468], ["H", 0.3333, 1.0, 0.326], ["H", 0.1667, 0.1667, 0.326], ["H", 0.3333, 0.5, 0.326], ["H", 0.5, 0.8333, 0.326], ["H", 0.6667, 0.6667, 0.326], ["H", 0.6667, 0.1667, 0.326], ["H", 0.8333, 0.5, 0.326], ["H", 0.0, 0.8333, 0.326], ["H", 1.0, 0.3333, 0.326], ["Ga", 0.0012, 0.5021, 0.0], ["Ga", 0.1794, 0.8397, 0.9988], ["Ga", 0.9906, 0.9861, 0.9978], ["Ga", 0.1608, 0.3306, 0.9992], ["Ga", 0.3304, 0.6618, 0.0093], ["Ga", 0.3442, 0.1731, 0.9978], ["Ga", 0.5046, 0.5164, 0.9969], ["Ga", 0.6681, 0.8498, 0.0029], ["Ga", 0.5213, 0.9984, 0.0038], ["Ga", 0.6723, 0.3302, 0.998], ["Ga", 0.8289, 0.6648, 0.999], ["Ga", 0.8125, 0.1438, 0.9993], ["N", 0.1664, 0.6679, 0.0136], ["N", 0.3475, 0.0056, 0.0118], ["N", 0.1676, 0.1624, 0.01], ["N", 0.3301, 0.494, 0.0133], ["N", 0.4941, 0.8247, 0.0171], ["N", 0.5076, 0.345, 0.0103], ["N", 0.669, 0.6772, 0.0128], ["N", 0.8424, 0.0018, 0.0157], ["N", 0.6697, 0.1727, 0.016], ["N", 0.8336, 0.5005, 0.0124], ["N", 0.0053, 0.8281, 0.0119], ["N", 0.9901, 0.3254, 0.0108], ["Ga", 0.1642, 0.6672, 0.054], ["Ga", 0.335, 0.0013, 0.0524], ["Ga", 0.1662, 0.1648, 0.0515], ["Ga", 0.3336, 0.4965, 0.0538], ["Ga", 0.5008, 0.8337, 0.056], ["Ga", 0.5018, 0.3351, 0.0514], ["Ga", 0.6672, 0.6677, 0.0526], ["Ga", 0.8357, 0.0012, 0.0541], ["Ga", 0.6683, 0.1691, 0.0544], ["Ga", 0.8325, 0.4998, 0.0523], ["Ga", 0.0, 0.8327, 0.052], ["Ga", 0.9976, 0.3313, 0.0519], ["N", 0.0, 0.5, 0.0659], ["N", 0.1667, 0.8333, 0.0659], ["N", 0.0, 0.0, 0.0659], ["N", 0.1667, 0.3333, 0.0659], ["N", 0.3333, 0.6667, 0.0659], ["N", 0.3333, 0.1667, 0.0659], ["N", 0.5, 0.5, 0.0659], ["N", 0.6667, 0.8333, 0.0659], ["N", 0.5, 0.0, 0.0659], ["N", 0.6667, 0.3333, 0.0659], ["N", 0.8333, 0.6667, 0.0659], ["N", 0.8333, 0.1667, 0.0659], ["Ga", 0.0, 0.5, 0.1058], ["Ga", 0.1667, 0.8333, 0.1058], ["Ga", 0.0, 0.0, 0.1058], ["Ga", 0.1667, 0.3333, 0.1058], ["Ga", 0.3333, 0.6667, 0.1058], ["Ga", 0.3333, 0.1667, 0.1058], ["Ga", 0.5, 0.5, 0.1058], ["Ga", 0.6667, 0.8333, 0.1058], ["Ga", 0.5, 0.0, 0.1058], ["Ga", 0.6667, 0.3333, 0.1058], ["Ga", 0.8333, 0.6667, 0.1058], ["Ga", 0.8333, 0.1667, 0.1058], ["N", 0.1667, 0.6667, 0.1188], ["N", 0.3333, 1.0, 0.1188], ["N", 0.1667, 0.1667, 0.1188], ["N", 0.3333, 0.5, 0.1188], ["N", 0.5, 0.8333, 0.1188], ["N", 0.5, 0.3333, 0.1188], ["N", 0.6667, 0.6667, 0.1188], ["N", 0.8333, 1.0, 0.1188], ["N", 0.6667, 0.1667, 0.1188], ["N", 0.8333, 0.5, 0.1188], ["N", 0.0, 0.8333, 0.1188], ["N", 1.0, 0.3333, 0.1188], ["Ga", 0.1667, 0.6667, 0.1587], ["Ga", 0.3333, 1.0, 0.1587], ["Ga", 0.1667, 0.1667, 0.1587], ["Ga", 0.3333, 0.5, 0.1587], ["Ga", 0.5, 0.8333, 0.1587], ["Ga", 0.5, 0.3333, 0.1587], ["Ga", 0.6667, 0.6667, 0.1587], ["Ga", 0.8333, 1.0, 0.1587], ["Ga", 0.6667, 0.1667, 0.1587], ["Ga", 0.8333, 0.5, 0.1587], ["Ga", 0.0, 0.8333, 0.1587], ["Ga", 1.0, 0.3333, 0.1587], ["N", 0.0, 0.5, 0.1717], ["N", 0.1667, 0.8333, 0.1717], ["N", 0.0, 0.0, 0.1717], ["N", 0.1667, 0.3333, 0.1717], ["N", 0.3333, 0.6667, 0.1717], ["N", 0.3333, 0.1667, 0.1717], ["N", 0.5, 0.5, 0.1717], ["N", 0.6667, 0.8333, 0.1717], ["N", 0.5, 0.0, 0.1717], ["N", 0.6667, 0.3333, 0.1717], ["N", 0.8333, 0.6667, 0.1717], ["N", 0.8333, 0.1667, 0.1717], ["Ga", 0.0, 0.5, 0.2116], ["Ga", 0.1667, 0.8333, 0.2116], ["Ga", 0.0, 0.0, 0.2116], ["Ga", 0.1667, 0.3333, 0.2116], ["Ga", 0.3333, 0.6667, 0.2116], ["Ga", 0.3333, 0.1667, 0.2116], ["Ga", 0.5, 0.5, 0.2116], ["Ga", 0.6667, 0.8333, 0.2116], ["Ga", 0.5, 0.0, 0.2116], ["Ga", 0.6667, 0.3333, 0.2116], ["Ga", 0.8333, 0.6667, 0.2116], ["Ga", 0.8333, 0.1667, 0.2116], ["N", 0.1667, 0.6667, 0.2246], ["N", 0.3333, 1.0, 0.2246], ["N", 0.1667, 0.1667, 0.2246], ["N", 0.3333, 0.5, 0.2246], ["N", 0.5, 0.8333, 0.2246], ["N", 0.5, 0.3333, 0.2246], ["N", 0.6667, 0.6667, 0.2246], ["N", 0.8333, 1.0, 0.2246], ["N", 0.6667, 0.1667, 0.2246], ["N", 0.8333, 0.5, 0.2246], ["N", 0.0, 0.8333, 0.2246], ["N", 1.0, 0.3333, 0.2246], ["H", 0.3333, 1.0, 0.2454], ["H", 0.1667, 0.1667, 0.2454], ["H", 0.3333, 0.5, 0.2454], ["H", 0.5, 0.8333, 0.2454], ["H", 0.6667, 0.6667, 0.2454], ["H", 0.6667, 0.1667, 0.2454], ["H", 0.8333, 0.5, 0.2454], ["H", 0.0, 0.8333, 0.2454], ["H", 1.0, 0.3333, 0.2454], ["Zr", 0.2365, 0.0333, 0.7624], ["O", 0.105, 0.1693, 0.8682], ["O", 0.8055, 0.7297, 0.6631], ["La", 0.8478, 0.9713, 0.6379], ["O", 0.1478, 0.7363, 0.8753], ["O", 0.8355, 0.1595, 0.6098], ["O", 0.436, 0.7995, 0.7088], ["O", 0.359, 0.176, 0.9594], ["O", 0.2514, 0.4383, 0.7133], ["O", 0.1669, 0.3493, 0.9615], ["La", 0.8208, 0.7705, 0.804], ["La", 0.6534, 0.2799, 0.7545], ["O", 0.3831, 0.589, 0.7756], ["N", 0.5441, 0.3763, 0.7241], ["La", 0.5322, 0.2894, 0.8215], ["O", 0.6186, 0.7099, 0.832], ["La", 0.254, 0.8602, 0.7018], ["La", 0.7891, 0.299, 0.6373], ["O", 0.8387, 0.6682, 0.6083], ["O", 0.7227, 0.8767, 0.7769], ["O", 0.9344, 0.7747, 0.845], ["O", 0.6291, 0.3349, 0.6095], ["La", 0.1817, 0.8355, 0.8313], ["O", 0.6381, 0.4111, 0.8653], ["La", 0.1763, 0.4794, 0.6372], ["La", 0.768, 0.6089, 0.7038], ["N", 0.4697, 0.0683, 0.9008], ["O", 0.6445, 0.0576, 0.7507], ["O", 0.4578, 0.0654, 0.6867], ["La", 0.1399, 0.1434, 0.9427], ["N", 0.9178, 0.1397, 0.7158], ["O", 0.2979, 0.0864, 0.8405], ["La", 0.1512, 0.1723, 0.82], ["O", 0.6838, 0.1836, 0.8293], ["O", 0.1016, 0.9796, 0.9076], ["La", 0.6693, 0.051, 0.7013], ["O", 0.155, 0.1816, 0.765], ["N", 0.6875, 0.2936, 0.9597], ["La", 0.6495, 0.9503, 0.8257], ["O", 0.9128, 0.3414, 0.7627], ["La", 0.7074, 0.1943, 0.8791], ["O", 0.2052, 0.0304, 0.7215], ["La", 0.9091, 0.3846, 0.8115], ["O", 0.9186, 0.4051, 0.8599], ["La", 0.8947, 0.9402, 0.8725], ["La", 0.0689, 0.676, 0.7641], ["La", 0.3243, 0.5375, 0.9343], ["O", 0.3888, 0.3948, 0.8311], ["O", 0.4638, 0.78, 0.9266], ["La", 0.0081, 0.7723, 0.938], ["O", 0.1058, 0.3562, 0.826], ["O", 0.2245, 0.7147, 0.6611], ["La", 0.4592, 0.0281, 0.946], ["O", 0.0295, 0.5292, 0.9624], ["O", 0.3882, 0.3801, 0.9092], ["La", 0.4656, 0.8287, 0.6375], ["O", 0.2008, 0.8878, 0.6096], ["O", 0.3534, 0.2665, 0.6688], ["N", 0.6437, 0.7994, 0.6137], ["O", 0.1146, 0.6148, 0.8077], ["La", 0.3204, 0.5782, 0.8198], ["La", 0.098, 0.3716, 0.8749], ["La", 0.8974, 0.1153, 0.7609], ["O", 0.7427, 0.45, 0.7945], ["Zr", 0.416, 0.614, 0.6989], ["O", 0.8426, 0.5005, 0.9179], ["O", 0.2839, 0.8627, 0.751], ["Zr", 0.5201, 0.2757, 0.6886], ["O", 0.7282, 0.2807, 0.7062], ["La", 0.3844, 0.3944, 0.7543], ["O", 0.0767, 0.0396, 0.661], ["La", 0.2364, 0.1308, 0.6287], ["O", 0.5681, 0.653, 0.7239], ["La", 0.6915, 0.8127, 0.9409], ["N", 0.512, 0.5737, 0.9594], ["O", 0.7468, 0.7151, 0.9011], ["La", 0.3103, 0.1471, 0.8854], ["N", 0.4208, 0.2027, 0.7767], ["La", 0.4022, 0.8249, 0.8833], ["O", 0.9206, 0.2725, 0.9117], ["O", 0.6756, 0.4369, 0.6674], ["La", 0.5109, 0.8123, 0.7565], ["La", 0.5372, 0.5549, 0.8688], ["O", 0.0215, 0.0165, 0.6068], ["O", 0.3265, 0.573, 0.8764], ["La", 0.9774, 0.3979, 0.7108], ["La", 0.8904, 0.5902, 0.8736], ["O", 0.3233, 0.6601, 0.6074], ["O", 0.2147, 0.8564, 0.9613], ["N", 0.9857, 0.6303, 0.7176], ["N", 0.6565, 0.9855, 0.9748], ["Zr", 0.8796, 0.3764, 0.9409], ["O", 0.9859, 0.3532, 0.6658], ["N", 0.9947, 0.503, 0.6147], ["O", 0.7986, 0.643, 0.9616], ["N", 0.0781, 0.8752, 0.7867], ["La", 0.1378, 0.1717, 0.6996], ["La", 0.6035, 0.4395, 0.9378], ["O", 0.9012, 0.9992, 0.8243], ["O", 0.2236, 0.3261, 0.6088], ["O", 0.3997, 0.8196, 0.8326], ["O", 0.6747, 0.0187, 0.6557], ["La", 0.6337, 0.58, 0.6334], ["La", 0.0267, 0.7129, 0.6363], ["N", 0.6883, 0.9747, 0.8721], ["O", 0.4533, 0.6219, 0.6595], ["N", 0.9529, 0.9507, 0.9597]]}, "structure_after_r2scan": {"lattice_angstrom": [[9.567, 5.524, 0.0], [-9.567, 5.524, 0.0], [0.0, 0.0, 49.104]], "sites_fractional": [["Ga", 0.9971, 0.4997, 0.577], ["Ga", 0.1685, 0.8372, 0.5736], ["Ga", 0.9957, 0.9956, 0.571], ["Ga", 0.1709, 0.3308, 0.5736], ["Ga", 0.3274, 0.6664, 0.5714], ["Ga", 0.3337, 0.1686, 0.5625], ["Ga", 0.4981, 0.5041, 0.5638], ["Ga", 0.6638, 0.8291, 0.5767], ["Ga", 0.5061, 0.0026, 0.5639], ["Ga", 0.6657, 0.3362, 0.5738], ["Ga", 0.8353, 0.6645, 0.5716], ["Ga", 0.8388, 0.1657, 0.5733], ["N", 0.1619, 0.6687, 0.5591], ["N", 0.3366, 0.0019, 0.5575], ["N", 0.1652, 0.1649, 0.5572], ["N", 0.3303, 0.5008, 0.5575], ["N", 0.4993, 0.832, 0.5585], ["N", 0.5005, 0.3364, 0.5571], ["N", 0.6684, 0.6678, 0.5581], ["N", 0.8282, 0.9951, 0.5588], ["N", 0.6712, 0.1718, 0.5587], ["N", 0.8318, 0.4961, 0.5589], ["N", 0.0019, 0.8326, 0.5582], ["N", 0.0057, 0.3352, 0.5602], ["Ga", 0.164, 0.6658, 0.5198], ["Ga", 0.3316, 0.997, 0.5169], ["Ga", 0.1631, 0.1667, 0.5176], ["Ga", 0.3303, 0.4997, 0.5179], ["Ga", 0.5006, 0.8306, 0.5185], ["Ga", 0.5031, 0.3349, 0.5169], ["Ga", 0.6702, 0.67, 0.5183], ["Ga", 0.8318, 0.9993, 0.5196], ["Ga", 0.6706, 0.1701, 0.5185], ["Ga", 0.8349, 0.5001, 0.5197], ["Ga", 0.0004, 0.8331, 0.519], ["Ga", 0.0009, 0.335, 0.5203], ["N", 0.0, 0.5, 0.5055], ["N", 0.1667, 0.8333, 0.5055], ["N", 0.0, 0.0, 0.5055], ["N", 0.1667, 0.3333, 0.5055], ["N", 0.3333, 0.6667, 0.5055], ["N", 0.3333, 0.1667, 0.5055], ["N", 0.5, 0.5, 0.5055], ["N", 0.6667, 0.8333, 0.5055], ["N", 0.5, 0.0, 0.5055], ["N", 0.6667, 0.3333, 0.5055], ["N", 0.8333, 0.6667, 0.5055], ["N", 0.8333, 0.1667, 0.5055], ["Ga", 0.0, 0.5, 0.4656], ["Ga", 0.1667, 0.8333, 0.4656], ["Ga", 0.0, 0.0, 0.4656], ["Ga", 0.1667, 0.3333, 0.4656], ["Ga", 0.3333, 0.6667, 0.4656], ["Ga", 0.3333, 0.1667, 0.4656], ["Ga", 0.5, 0.5, 0.4656], ["Ga", 0.6667, 0.8333, 0.4656], ["Ga", 0.5, 0.0, 0.4656], ["Ga", 0.6667, 0.3333, 0.4656], ["Ga", 0.8333, 0.6667, 0.4656], ["Ga", 0.8333, 0.1667, 0.4656], ["N", 0.1667, 0.6667, 0.4526], ["N", 0.3333, 1.0, 0.4526], ["N", 0.1667, 0.1667, 0.4526], ["N", 0.3333, 0.5, 0.4526], ["N", 0.5, 0.8333, 0.4526], ["N", 0.5, 0.3333, 0.4526], ["N", 0.6667, 0.6667, 0.4526], ["N", 0.8333, 1.0, 0.4526], ["N", 0.6667, 0.1667, 0.4526], ["N", 0.8333, 0.5, 0.4526], ["N", 0.0, 0.8333, 0.4526], ["N", 1.0, 0.3333, 0.4526], ["Ga", 0.1667, 0.6667, 0.4127], ["Ga", 0.3333, 1.0, 0.4127], ["Ga", 0.1667, 0.1667, 0.4127], ["Ga", 0.3333, 0.5, 0.4127], ["Ga", 0.5, 0.8333, 0.4127], ["Ga", 0.5, 0.3333, 0.4127], ["Ga", 0.6667, 0.6667, 0.4127], ["Ga", 0.8333, 1.0, 0.4127], ["Ga", 0.6667, 0.1667, 0.4127], ["Ga", 0.8333, 0.5, 0.4127], ["Ga", 0.0, 0.8333, 0.4127], ["Ga", 1.0, 0.3333, 0.4127], ["N", 0.0, 0.5, 0.3997], ["N", 0.1667, 0.8333, 0.3997], ["N", 0.0, 0.0, 0.3997], ["N", 0.1667, 0.3333, 0.3997], ["N", 0.3333, 0.6667, 0.3997], ["N", 0.3333, 0.1667, 0.3997], ["N", 0.5, 0.5, 0.3997], ["N", 0.6667, 0.8333, 0.3997], ["N", 0.5, 0.0, 0.3997], ["N", 0.6667, 0.3333, 0.3997], ["N", 0.8333, 0.6667, 0.3997], ["N", 0.8333, 0.1667, 0.3997], ["Ga", 0.0, 0.5, 0.3598], ["Ga", 0.1667, 0.8333, 0.3598], ["Ga", 0.0, 0.0, 0.3598], ["Ga", 0.1667, 0.3333, 0.3598], ["Ga", 0.3333, 0.6667, 0.3598], ["Ga", 0.3333, 0.1667, 0.3598], ["Ga", 0.5, 0.5, 0.3598], ["Ga", 0.6667, 0.8333, 0.3598], ["Ga", 0.5, 0.0, 0.3598], ["Ga", 0.6667, 0.3333, 0.3598], ["Ga", 0.8333, 0.6667, 0.3598], ["Ga", 0.8333, 0.1667, 0.3598], ["N", 0.1667, 0.6667, 0.3468], ["N", 0.3333, 1.0, 0.3468], ["N", 0.1667, 0.1667, 0.3468], ["N", 0.3333, 0.5, 0.3468], ["N", 0.5, 0.8333, 0.3468], ["N", 0.5, 0.3333, 0.3468], ["N", 0.6667, 0.6667, 0.3468], ["N", 0.8333, 1.0, 0.3468], ["N", 0.6667, 0.1667, 0.3468], ["N", 0.8333, 0.5, 0.3468], ["N", 0.0, 0.8333, 0.3468], ["N", 1.0, 0.3333, 0.3468], ["H", 0.3333, 1.0, 0.326], ["H", 0.1667, 0.1667, 0.326], ["H", 0.3333, 0.5, 0.326], ["H", 0.5, 0.8333, 0.326], ["H", 0.6667, 0.6667, 0.326], ["H", 0.6667, 0.1667, 0.326], ["H", 0.8333, 0.5, 0.326], ["H", 0.0, 0.8333, 0.326], ["H", 1.0, 0.3333, 0.326], ["Ga", 0.9996, 0.5015, 0.0], ["Ga", 0.1761, 0.839, 0.9987], ["Ga", 0.9879, 0.9865, 0.9977], ["Ga", 0.1586, 0.329, 0.9993], ["Ga", 0.3294, 0.6617, 0.0085], ["Ga", 0.34, 0.1723, 0.9975], ["Ga", 0.5029, 0.5167, 0.9964], ["Ga", 0.6671, 0.8495, 0.0025], ["Ga", 0.52, 0.9985, 0.0032], ["Ga", 0.6698, 0.3301, 0.9974], ["Ga", 0.8278, 0.6649, 0.999], ["Ga", 0.8105, 0.143, 0.9993], ["N", 0.1654, 0.6678, 0.0136], ["N", 0.3457, 0.0052, 0.0116], ["N", 0.1653, 0.1618, 0.0107], ["N", 0.3284, 0.4938, 0.0133], ["N", 0.4927, 0.8245, 0.0169], ["N", 0.505, 0.3443, 0.0102], ["N", 0.6677, 0.677, 0.0128], ["N", 0.84, 0.0015, 0.0159], ["N", 0.6681, 0.1728, 0.0158], ["N", 0.832, 0.5, 0.0125], ["N", 0.0032, 0.8284, 0.0121], ["N", 0.9887, 0.3254, 0.0111], ["Ga", 0.1642, 0.6672, 0.0537], ["Ga", 0.3352, 0.0016, 0.052], ["Ga", 0.166, 0.1648, 0.0513], ["Ga", 0.3334, 0.4965, 0.0534], ["Ga", 0.5006, 0.8336, 0.0556], ["Ga", 0.5016, 0.3351, 0.0509], ["Ga", 0.6671, 0.6678, 0.0523], ["Ga", 0.8356, 0.0012, 0.054], ["Ga", 0.6681, 0.1691, 0.054], ["Ga", 0.8322, 0.4996, 0.0521], ["Ga", 0.9998, 0.8327, 0.0518], ["Ga", 0.9972, 0.331, 0.0517], ["N", 0.0, 0.5, 0.0659], ["N", 0.1667, 0.8333, 0.0659], ["N", 0.0, 0.0, 0.0659], ["N", 0.1667, 0.3333, 0.0659], ["N", 0.3333, 0.6667, 0.0659], ["N", 0.3333, 0.1667, 0.0659], ["N", 0.5, 0.5, 0.0659], ["N", 0.6667, 0.8333, 0.0659], ["N", 0.5, 0.0, 0.0659], ["N", 0.6667, 0.3333, 0.0659], ["N", 0.8333, 0.6667, 0.0659], ["N", 0.8333, 0.1667, 0.0659], ["Ga", 0.0, 0.5, 0.1058], ["Ga", 0.1667, 0.8333, 0.1058], ["Ga", 0.0, 0.0, 0.1058], ["Ga", 0.1667, 0.3333, 0.1058], ["Ga", 0.3333, 0.6667, 0.1058], ["Ga", 0.3333, 0.1667, 0.1058], ["Ga", 0.5, 0.5, 0.1058], ["Ga", 0.6667, 0.8333, 0.1058], ["Ga", 0.5, 0.0, 0.1058], ["Ga", 0.6667, 0.3333, 0.1058], ["Ga", 0.8333, 0.6667, 0.1058], ["Ga", 0.8333, 0.1667, 0.1058], ["N", 0.1667, 0.6667, 0.1188], ["N", 0.3333, 1.0, 0.1188], ["N", 0.1667, 0.1667, 0.1188], ["N", 0.3333, 0.5, 0.1188], ["N", 0.5, 0.8333, 0.1188], ["N", 0.5, 0.3333, 0.1188], ["N", 0.6667, 0.6667, 0.1188], ["N", 0.8333, 1.0, 0.1188], ["N", 0.6667, 0.1667, 0.1188], ["N", 0.8333, 0.5, 0.1188], ["N", 0.0, 0.8333, 0.1188], ["N", 1.0, 0.3333, 0.1188], ["Ga", 0.1667, 0.6667, 0.1587], ["Ga", 0.3333, 1.0, 0.1587], ["Ga", 0.1667, 0.1667, 0.1587], ["Ga", 0.3333, 0.5, 0.1587], ["Ga", 0.5, 0.8333, 0.1587], ["Ga", 0.5, 0.3333, 0.1587], ["Ga", 0.6667, 0.6667, 0.1587], ["Ga", 0.8333, 1.0, 0.1587], ["Ga", 0.6667, 0.1667, 0.1587], ["Ga", 0.8333, 0.5, 0.1587], ["Ga", 0.0, 0.8333, 0.1587], ["Ga", 1.0, 0.3333, 0.1587], ["N", 0.0, 0.5, 0.1717], ["N", 0.1667, 0.8333, 0.1717], ["N", 0.0, 0.0, 0.1717], ["N", 0.1667, 0.3333, 0.1717], ["N", 0.3333, 0.6667, 0.1717], ["N", 0.3333, 0.1667, 0.1717], ["N", 0.5, 0.5, 0.1717], ["N", 0.6667, 0.8333, 0.1717], ["N", 0.5, 0.0, 0.1717], ["N", 0.6667, 0.3333, 0.1717], ["N", 0.8333, 0.6667, 0.1717], ["N", 0.8333, 0.1667, 0.1717], ["Ga", 0.0, 0.5, 0.2116], ["Ga", 0.1667, 0.8333, 0.2116], ["Ga", 0.0, 0.0, 0.2116], ["Ga", 0.1667, 0.3333, 0.2116], ["Ga", 0.3333, 0.6667, 0.2116], ["Ga", 0.3333, 0.1667, 0.2116], ["Ga", 0.5, 0.5, 0.2116], ["Ga", 0.6667, 0.8333, 0.2116], ["Ga", 0.5, 0.0, 0.2116], ["Ga", 0.6667, 0.3333, 0.2116], ["Ga", 0.8333, 0.6667, 0.2116], ["Ga", 0.8333, 0.1667, 0.2116], ["N", 0.1667, 0.6667, 0.2246], ["N", 0.3333, 1.0, 0.2246], ["N", 0.1667, 0.1667, 0.2246], ["N", 0.3333, 0.5, 0.2246], ["N", 0.5, 0.8333, 0.2246], ["N", 0.5, 0.3333, 0.2246], ["N", 0.6667, 0.6667, 0.2246], ["N", 0.8333, 1.0, 0.2246], ["N", 0.6667, 0.1667, 0.2246], ["N", 0.8333, 0.5, 0.2246], ["N", 0.0, 0.8333, 0.2246], ["N", 1.0, 0.3333, 0.2246], ["H", 0.3333, 1.0, 0.2454], ["H", 0.1667, 0.1667, 0.2454], ["H", 0.3333, 0.5, 0.2454], ["H", 0.5, 0.8333, 0.2454], ["H", 0.6667, 0.6667, 0.2454], ["H", 0.6667, 0.1667, 0.2454], ["H", 0.8333, 0.5, 0.2454], ["H", 0.0, 0.8333, 0.2454], ["H", 1.0, 0.3333, 0.2454], ["Zr", 0.2229, 0.0285, 0.7623], ["O", 0.0932, 0.1664, 0.8687], ["O", 0.7925, 0.7286, 0.6629], ["La", 0.8402, 0.9651, 0.6388], ["O", 0.1349, 0.7287, 0.8758], ["O", 0.8306, 0.1585, 0.6098], ["O", 0.4232, 0.7922, 0.708], ["O", 0.345, 0.1708, 0.9595], ["O", 0.2369, 0.4337, 0.7129], ["O", 0.1603, 0.3464, 0.962], ["La", 0.8102, 0.7689, 0.804], ["La", 0.6401, 0.2745, 0.7543], ["O", 0.368, 0.5837, 0.7754], ["N", 0.531, 0.3705, 0.7235], ["La", 0.5192, 0.2843, 0.8213], ["O", 0.6117, 0.7094, 0.833], ["La", 0.2394, 0.8534, 0.7022], ["La", 0.7812, 0.2919, 0.6385], ["O", 0.8311, 0.6646, 0.6083], ["O", 0.7061, 0.873, 0.7779], ["O", 0.9239, 0.7723, 0.8453], ["O", 0.6195, 0.322, 0.6093], ["La", 0.1689, 0.8326, 0.8313], ["O", 0.6172, 0.3962, 0.8672], ["La", 0.1697, 0.477, 0.638], ["La", 0.7562, 0.6058, 0.7041], ["N", 0.4549, 0.0631, 0.9009], ["O", 0.6316, 0.0534, 0.7502], ["O", 0.4437, 0.0589, 0.6854], ["La", 0.1279, 0.1409, 0.9414], ["N", 0.9014, 0.1275, 0.7156], ["O", 0.2868, 0.0836, 0.8406], ["La", 0.1392, 0.1686, 0.8199], ["O", 0.6694, 0.1798, 0.829], ["O", 0.0872, 0.9721, 0.9072], ["La", 0.6561, 0.0447, 0.701], ["O", 0.1427, 0.176, 0.7638], ["N", 0.6828, 0.2944, 0.9593], ["La", 0.6367, 0.9464, 0.8259], ["O", 0.898, 0.3359, 0.7619], ["La", 0.6943, 0.192, 0.8793], ["O", 0.1941, 0.026, 0.7213], ["La", 0.8953, 0.3785, 0.8111], ["O", 0.9035, 0.3998, 0.8595], ["La", 0.8812, 0.9359, 0.872], ["La", 0.0536, 0.6718, 0.7643], ["La", 0.3181, 0.5329, 0.9341], ["O", 0.3752, 0.391, 0.8314], ["O", 0.4523, 0.7795, 0.9273], ["La", 0.0027, 0.7714, 0.9368], ["O", 0.0914, 0.3512, 0.8257], ["O", 0.2108, 0.7068, 0.6607], ["La", 0.4498, 0.0261, 0.9454], ["O", 0.0275, 0.5274, 0.9627], ["O", 0.3837, 0.3812, 0.9098], ["La", 0.4548, 0.8247, 0.6388], ["O", 0.1987, 0.8871, 0.6098], ["O", 0.3452, 0.2657, 0.6682], ["N", 0.6362, 0.7961, 0.6136], ["O", 0.0983, 0.6108, 0.8082], ["La", 0.3044, 0.5737, 0.8194], ["La", 0.0858, 0.3688, 0.8746], ["La", 0.8823, 0.1078, 0.7606], ["O", 0.7289, 0.4457, 0.7944], ["Zr", 0.4055, 0.6068, 0.6993], ["O", 0.8424, 0.5039, 0.918], ["O", 0.2688, 0.856, 0.751], ["Zr", 0.5111, 0.2708, 0.6882], ["O", 0.7155, 0.2749, 0.7042], ["La", 0.371, 0.3882, 0.7548], ["O", 0.0687, 0.0286, 0.6614], ["La", 0.2307, 0.1269, 0.63], ["O", 0.557, 0.6482, 0.7244], ["La", 0.6814, 0.8163, 0.9399], ["N", 0.5088, 0.5771, 0.9596], ["O", 0.7313, 0.7012, 0.9022], ["La", 0.303, 0.149, 0.8851], ["N", 0.4071, 0.1969, 0.7769], ["La", 0.3879, 0.8185, 0.8834], ["O", 0.9144, 0.2729, 0.912], ["O", 0.6653, 0.4351, 0.6669], ["La", 0.496, 0.8075, 0.7563], ["La", 0.5239, 0.5489, 0.8686], ["O", 0.0152, 0.0153, 0.6072], ["O", 0.3161, 0.5694, 0.8777], ["La", 0.9665, 0.3947, 0.7113], ["La", 0.8796, 0.5859, 0.8731], ["O", 0.3162, 0.6596, 0.6076], ["O", 0.2055, 0.853, 0.9615], ["N", 0.9736, 0.6257, 0.7176], ["N", 0.6562, 0.9853, 0.9749], ["Zr", 0.8757, 0.3776, 0.9411], ["O", 0.9793, 0.347, 0.6658], ["N", 0.9875, 0.5002, 0.6151], ["O", 0.7984, 0.6424, 0.9619], ["N", 0.066, 0.8735, 0.7872], ["La", 0.1237, 0.1658, 0.7001], ["La", 0.6058, 0.4488, 0.9358], ["O", 0.8898, 0.9976, 0.8244], ["O", 0.2257, 0.3287, 0.6088], ["O", 0.3859, 0.814, 0.8328], ["O", 0.6667, 0.0164, 0.6549], ["La", 0.6239, 0.5758, 0.6342], ["La", 0.0189, 0.7114, 0.6369], ["N", 0.6783, 0.9735, 0.8725], ["O", 0.4425, 0.6162, 0.6596], ["N", 0.9458, 0.9528, 0.9601]]}, "definitions": "The barrier for holes is the channel's valence edge less the insulator's, and that for electrons is the insulator's conduction edge less the channel's. By our own rule, the glass's valence edge passes over one filled level for every 20 anions, which in oxides usually puts it 0.2 to 0.7 eV under the highest, and with nitrogen can put it further. Its conduction edge passes over up to as many empty levels that are spread over fewer than ten atoms.", "run_times": ["r²SCAN and HSE06 on the channel's crystal (4 atoms): 11 s on 16 vCPUs (Intel Xeon).", "melt, quench and vibrations of the glass with PET-MAD, 6 runs (94 atoms): 1,153 to 1,709 s each on 4 vCPUs (AMD EPYC).", "r²SCAN relaxation of the glass in the DFT code, 6 runs (94 atoms): 310 to 923 s each on 16 vCPUs (Intel Xeon).", "levels of the glass in the DFT code, once with HSE06 and twice with dielectric-dependent PBE0, 6 runs (94 atoms): 392 to 579 s each on 16 vCPUs (Intel Xeon).", "melt and quench of the insulator on the channel with PET-MAD, 10 runs (275 atoms): 778 to 1,650 s each on 16 vCPUs (AMD EPYC, Intel Xeon).", "r²SCAN relaxation of the stack in the DFT code, 10 runs (365 atoms): 653 to 1,180 s each on 16 vCPUs (AMD EPYC, Intel Xeon)."]}